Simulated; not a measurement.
{"formula": "Sc6InAl3", "space_group": "P2_1/m", "property": "Bader charges", "method": {"name": "r²SCAN, with Bader's analysis of the density", "program": "our DFT code", "known_error": "In our tests on over 100 crystals, our DFT code's and VASP's mean charges of an element differed by 0.01 e in the median, and by about 0.3 e at most, in perchlorates, where our DFT code's match a calculation with all the electrons."}, "notes": ["Sites are numbered by element in the order of the structure's list, and are given only where an element's atoms differ by 0.05 e or more.", "A Bader charge is not an oxidation state: in a salt it's usually smaller, and in an alloy it also counts how the atoms share the space.", "Our own script averages the atoms' charges, and gives any maximum of the density on a bond between two like atoms of a non-metal or metalloid to those atoms.", "Electrons between the atoms, as in an electride, count as an atom's unless the density has a maximum there."], "caution": "The crystal's structure or ground state is in some doubt; see the notes after the results.", "values": {"mean_charges_e": {"Sc": 1.21, "In": -1.88, "Al": -1.8}, "charges_of_unlike_sites_e": {"Sc1": 1.27, "Sc2": 1.3, "Sc3": 1.07, "Sc4": 1.14, "Sc5": 1.27, "Sc6": 1.23, "Al1": -1.6, "Al2": -2.2, "Al3": -1.61}, "mean_basin_volumes_Å3": {"Sc": 13.9, "In": 35.2, "Al": 30.6}}, "structure": {"cell": {"a": 8.612, "b": 4.84, "c": 10.522, "beta": 106.52}, "sites": [["Sc", "2e", 0.0472, 0.25, 0.4157], ["Sc", "2e", 0.2372, 0.25, 0.9954], ["Sc", "2e", 0.3641, 0.25, 0.3219], ["Sc", "2e", 0.405, 0.25, 0.6118], ["Sc", "2e", 0.6742, 0.25, 0.2108], ["Sc", "2e", 0.8489, 0.25, 0.8188], ["In", "2e", 0.5483, 0.25, 0.8973], ["Al", "2e", 0.1183, 0.25, 0.7083], ["Al", "2e", 0.7268, 0.25, 0.5249], ["Al", "2e", 0.9678, 0.25, 0.1199]], "relaxed_in": "r²SCAN", "starting_structure": "a calculated one from the Alexandria database"}, "ground_state": {"method": "r²SCAN", "program": "our DFT code", "energy_above_hull_meV_per_atom": 48, "magnetic_order": "antiferromagnetic", "kind_of_order_is_decided_in_this_method": false}, "notes_on_the_results": {"notes": ["The remaining notes are on the crystal's structure and ground state.", "The magnetic order is undecided, since the lowest states are too close to rank with confidence. DFT often gives a metal weak moments that the real one lacks, so this one's may not be real."]}, "run_times": {"this_property": ["Our DFT code, r²SCAN single point with Bader charges (40 atoms, 120 k-points, spin-polarised): 6.1 min on 16 vCPUs (AMD EPYC)."]}}